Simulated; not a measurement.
{"formula": "Ag3NbS4", "space_group": "Pmn2_1", "property": "band gap", "method": {"name": "HSE06, without phonons or spin–orbit coupling, but for the values that name the coupling", "program": "dft", "known_error": "In our tests on nine compounds of Cu with an early transition metal, HSE06 was usually too wide, by 0.3 eV on average, and in two such oxides of Ag it was within 0.25."}, "notes": ["Coordinates of k are in the reciprocal axes of the conventional cell."], "structure": {"cell": {"a": 7.915, "b": 6.957, "c": 6.803}, "sites": [["Ag", "2a", 0, 0.1535, 0], ["Ag", "4b", 0.2488, 0.3236, 0.4932], ["Nb", "2a", 0, 0.8235, 0.5136], ["S", "2a", 0, 0.1332, 0.6298], ["S", "2a", 0, 0.8257, 0.178], ["S", "4b", 0.2388, 0.6675, 0.6244]], "relaxed_in": "r²SCAN", "starting_structure": "a calculated one from the Open Quantum Materials Database"}, "values": {"band_gap_eV": 2.03, "gap_type": "indirect", "valence_top_at": "zone-boundary point k = (0, 0.5, 0)", "conduction_bottom_at": "zone-boundary point k = (0.5, 0.5, 0.5)", "least_direct_gap_eV": 2.27, "least_direct_gap_at": "zone-boundary point k = (0, 0.5, 0)", "band_gap_with_spin_orbit_eV": 2.02}, "ground_state": {"method": "r²SCAN", "program": "dft", "energy_above_hull_meV_per_atom": 9, "band_gap_eV": 1.44, "magnetic_order": "none"}, "notes_on_the_results": {"notes": ["The gap with spin–orbit coupling is HSE06's, less the 0.01 eV that the coupling takes from the gap in r²SCAN on this structure.", "The remaining notes are on the crystal's structure and ground state.", "The crystal lies 9 meV per atom above another structure of this formula, one built by analogy with a form of Cu₃NbS₄, in space group P-43m."]}, "run_times": {"this_property": ["HSE06 single point with band energies (16 atoms, 54 k-points, bands at 7 k-points): 40 s on 16 vCPUs (AMD EPYC).", "r²SCAN+SOC single point with band energies (16 atoms, 36 k-points, with a search for the band edges over many further k-points): 99 s on 16 vCPUs (AMD EPYC).", "Together these used 37 vCPU-minutes.", "Of these, the runs added for a study of the band edges with spin–orbit coupling (methods run: r²SCAN+SOC) used 26 vCPU-minutes.", "A calculation may also rest on runs that weren't added for it."]}}